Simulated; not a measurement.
{"formula": "Ta4BP", "space_group": "P4/mcc", "property": "plasma frequency and Fermi velocity", "method": {"name": "r²SCAN", "program": "The DFT code and BoltzTraP2 26.3.1", "known_error": "In our tests on 28 metals, its plasma frequencies missed the measured ones by 13% in the median and were mostly too high, most of all in the magnets Fe and FeSn, at 1.7 and 2.6 times the measured."}, "notes": ["BoltzTraP2 interpolated the bands from 294 irreducible k-points. The sums over the Fermi surface are at 300 K, without spin–orbit coupling. The plasma frequency is Drude's, unscreened. All electrons are taken to have one mean free path λ, which isn't calculated. Correlations that make electrons heavier are left out."], "structure": {"cell": {"a": 5.856, "c": 5.063}, "sites": [["Ta", "8m", 0.1551, 0.321, 0], ["B", "2a", 0, 0, 0.25], ["P", "2c", 0.5, 0.5, 0.25]], "relaxed_in": "r²SCAN", "starting_structure": "a calculated one from the Alexandria database"}, "values": {"plasma_frequency_eV": 3.64, "rms_fermi_velocity_1e5_m_per_s": 4.93, "resistivity_times_mean_free_path_1e-16_ohm_m2": 19.7, "lowest_plasma_frequency_eV": 3.24, "highest_plasma_frequency_eV": 4.32, "resistivity_times_mean_free_path_along_best_axis_1e-16_ohm_m2": 15.6, "resistivity_times_mean_free_path_along_worst_axis_1e-16_ohm_m2": 22.8}, "ground_state": {"method": "r²SCAN", "program": "dft", "energy_above_hull_meV_per_atom": 90, "magnetic_order": "none"}, "notes_on_the_results": {"notes": ["The plasma frequency is 3.24 eV in the ab plane and 4.32 along c, with a root mean square of 3.64. On their own k-mesh, these sums have 0.30 states per eV and atom at the Fermi level.", "The resistivity times λ is 22.8 × 10⁻¹⁶ Ω m² in the ab plane and 15.6 along c, with a harmonic mean of 19.7."]}, "run_times": {"this_property": ["r²SCAN single point with band energies (12 atoms, 250 k-points, bands at 58 k-points): 16 s on 4 vCPUs (Intel Xeon).", "r²SCAN single point with band energies, 4 runs (12 atoms, 250 k-points): from 8 s (bands at 125 k-points) to 18 s (bands at 320 k-points) on 16 vCPUs (AMD EPYC), summing to 47 s.", "BoltzTraP2, band interpolation and Boltzmann transport, 3 runs (12 atoms): from 4 s (8 bands, 58 irreducible k-points) to 4 s (7 bands, 294 irreducible k-points) on 4 vCPUs (Intel Xeon), summing to 12 s.", "Together these used 14 vCPU-minutes."]}}